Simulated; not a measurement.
{"formula": "FrLaNb2O7", "space_group": "P4/mmm", "property": "electric field gradients and quadrupole couplings", "method": {"name": "r²SCAN", "program": "dft", "known_error": "In our tests on 74 crystals, 83 quadrupole couplings of various elements lay typically 10% from the measured ones, and within 25% four times in five, though small ones can be far off."}, "notes": ["The gradients are for atoms at rest. Vzz is the tensor's principal value of largest size. A coupling is the size of eQVzz/h, for the isotope's tabulated quadrupole moment Q (Stone, IAEA, INDC(NDS)-0833, 2021). A site's number counts its element's sites in the structure's order.", "We haven't compared a gradient at Fr with measurement, so the known error doesn't cover it.", "The values leave out spin–orbit coupling.", "The remaining notes are on the crystal's structure and ground state.", "Nearly all the compounds of Fr from which the hull is built are copies of like elements' compounds, so a missing competing phase is likelier than usual.", "The gap in r²SCAN is typically 20 to 30% too narrow, by our tests."], "structure": {"cell": {"a": 3.912, "c": 11.456}, "sites": [["Fr", "1a", 0, 0, 0], ["La", "1b", 0, 0, 0.5], ["Nb", "2h", 0.5, 0.5, 0.303], ["O", "1d", 0.5, 0.5, 0.5], ["O", "2h", 0.5, 0.5, 0.1482], ["O", "4i", 0, 0.5, 0.3392]], "relaxed_in": "r²SCAN", "starting_structure": "a guess, made by putting other elements into another crystal's structure, with its cell estimated from like compounds, by learned potentials and a fit to DFT's volumes"}, "values": {"sites": {"Fr": {"Vzz_1e21_V_per_m2": 2.76, "asymmetry": 0.0}, "La": {"Vzz_1e21_V_per_m2": 3.47, "asymmetry": 0.0, "isotope": "139La", "quadrupole_coupling_size_MHz": 17.3, "highest_NQR_line_MHz": 3.71}, "Nb": {"Vzz_1e21_V_per_m2": -6.26, "asymmetry": 0.0, "Vzz_axis": "along c (towards a neighbouring O)", "isotope": "93Nb", "quadrupole_coupling_size_MHz": 48.5, "highest_NQR_line_MHz": 8.08}, "O1": {"Vzz_1e21_V_per_m2": -0.053, "asymmetry": 0.0, "isotope": "17O", "quadrupole_coupling_size_MHz": 0.033, "highest_NQR_line_MHz": 0.01}, "O2": {"Vzz_1e21_V_per_m2": -4.4, "asymmetry": 0.0, "isotope": "17O", "quadrupole_coupling_size_MHz": 2.72, "highest_NQR_line_MHz": 0.817}, "O3": {"Vzz_1e21_V_per_m2": -2.91, "asymmetry": 0.48, "isotope": "17O", "quadrupole_coupling_size_MHz": 1.8, "highest_NQR_line_MHz": 0.518}}}, "ground_state": {"method": "r²SCAN", "program": "dft", "energy_above_hull_meV_per_atom": 10, "magnetic_order": "none"}, "notes_on_the_results": {"notes": ["By Löwdin's projections, Nb's d orbitals hold 3.06 electrons, and dxy + dx²−y² − (dxz + dyz)/2 − dz² is −0.25, with z along the axis of Vzz. These counts move charge from anions to cations, so they compare only between sites with like neighbours, and to about 0.03 electron. A positive imbalance makes Vzz more positive, but uneven p orbitals, which aren't counted, often outweigh it."]}, "run_times": {"this_property": ["r²SCAN single point with electric field gradients (11 atoms, 256 k-points): 17 s on 4 vCPUs (Intel Xeon).", "r²SCAN single point (11 atoms, 256 k-points): 21 s on 4 vCPUs (Intel Xeon).", "Together these used 2.5 vCPU-minutes."]}}